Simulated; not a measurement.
{"formula": "Ge5Te4Se", "space_group": "I4/mmm", "property": "lattice thermal conductivity", "of": {"temperature_K": 300}, "method": {"name": "harmonic phonons by finite displacements in r²SCAN+rVV10", "program": "Our DFT code for the forces and phonopy 4.13 for the interpolation, with our own scripts for the force constants and sums", "known_error": "In our tests of r²SCAN, 11 of 136 crystals with a measured structure had an imaginary mode, and in 7 crystals whose lowest mode was at 20i to 73i cm⁻¹, VASP's lay within 9 cm⁻¹ of it."}, "notes": ["In a metal an imaginary mode can depend on the functional: in our test on a compound without moments, one of about 70i cm⁻¹ in r²SCAN was a real 75 in PBEsol.", "The k-points can move a metal's low modes far: in our tests a denser mesh raised one by half in one metal, and made a large imaginary one real in another.", "The values leave out spin–orbit coupling."], "caution": "Some of these results are doubtful; see the notes after them.", "structure": {"cell": {"a": 4.158, "c": 29.33}, "sites": [["Ge", "2a", 0, 0, 0], ["Ge", "4e", 0, 0, 0.2013], ["Ge", "4e", 0, 0, 0.4046], ["Te", "4e", 0, 0, 0.0994], ["Te", "4e", 0, 0, 0.3012], ["Se", "2b", 0, 0, 0.5]], "relaxed_in": "r²SCAN+rVV10", "starting_structure": "a calculated one from the Materials Project"}, "values": {"conductivity_W_per_m_K": null}, "ground_state": {"method": "r²SCAN+rVV10", "program": "our DFT code", "energy_above_hull_meV_per_atom": 70, "magnetic_order": "none"}, "notes_on_the_results": {"notes": ["No conductivity was calculated, since the Boltzmann equation needs every phonon to be real.", "With so small a gap the electrons are smeared by 0.15 eV, as a metal's are, which can put some of them across it.", "There are imaginary modes at 3 of the 4 wavevectors that were calculated. The lowest calculated mode is 118i cm⁻¹ at Γ. It has 60% of its kinetic energy on Ge and 30% on Se, and moves the atoms mostly perpendicular to c. Ge moves furthest. So the crystal, as calculated, would distort at 0 K, unless zero-point motion prevents it. Heat can make such a structure stable, which harmonic phonons can't show.", "The remaining notes are on the crystal's structure and ground state.", "In r²SCAN+rVV10, a gap as narrow as this crystal's is often half the real one, or less."]}, "run_times": {"this_property": ["Our DFT code, r²SCAN+rVV10 single point (10 atoms, 392 k-points): 19 s on 4 vCPUs (AMD EPYC).", "Our DFT code, r²SCAN+rVV10 single point, 34 runs: from 30 s (10 atoms, 392 k-points) to 1.8 min (20 atoms, 196 k-points) on 16 vCPUs (AMD EPYC), summing to 37 min.", "phonopy, phonon spectrum and thermal properties from given force constants (10 atoms): 2 s on 4 vCPUs (AMD EPYC).", "phonopy, phonon density of states from given force constants (10 atoms): 2 s on 4 vCPUs (AMD EPYC).", "Together these used 10 vCPU-hours."]}}